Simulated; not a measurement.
{"material": "amorphous C₅₁Si₄₉ at 2.469 g/cm³", "nominal_atomic_percent": {"C": 51.0, "Si": 49.0}, "how_its_cells_were_made": "Learned potentials (NEPs) cooled 6 melts of about 100 atoms (starting temperature 3700 to 4200 K) at 8.1 to 37 K/ps, at the stated density. Of several coolings of each, the amorphous one of lowest energy was annealed by the learned potential PET-MAD. The amorphous ones were 3 from the NEP fitted to PBEsol. VASP, in r²SCAN+rVV10 without spin, then relaxed each glass's atoms at 0 K. Springs hindered gas molecules from forming while it was hot. The density is an input. So fast a quench leaves far more dangling bonds than a real film has, and the composition may really crystallise or unmix.", "cells": 3, "density": {"method": "It's an input.", "g_per_cm3": 2.47}, "pressure": {"method": "The static pressure at that density, in r²SCAN+rVV10 by our DFT code.", "known_error": "It was within 1.5 GPa of VASP's in 19 films. It depends on the quench, and isn't a prediction of a deposited film's stress.", "caution": "Some of these results are doubtful; see the notes after them.", "gpa": -12.4, "notes_on_the_results": {"caution": ["At this density the quenched network is strongly stretched, so the values below aren't those of a film that is free of stress."]}}, "thermal_conductivity": {"method": "Calculated by the harmonic theory of Allen and Feldman, in r²SCAN+rVV10 without spin, by our plane-wave PAW DFT code. That relaxed each cell's atoms again at its volume, to 0.003 eV/Å, and found its force constants by perturbation theory, at 500 eV and the k-point (¼, ¼, ¼). They were interpolated to 4×4×4 wavevectors. The long-ranged forces of the Born charges are left out in every cell, where the filled and empty levels at that k-point, which may be a defect's, lie within 0.5 eV, and the levels there are smeared by 0.05 eV. A mode's diffusivity sums its couplings to the others by the heat flux, and we gave that sum's delta function a Gaussian's standard deviation of 1.6 to 1.7 meV, which is four spacings of the lower half of the modes. The modes have Bose–Einstein statistics, and the structure is frozen at every temperature. Anharmonicity, the long free paths of sound waves, any electrons' heat and a film's interfaces are left out.", "known_error": "It failed its check, and can read far too low. For 17 films of silicon nitride, silicon and carbon at room temperature, it gave a median 0.7 of the measured value, and 0.4 to 1.0 for eight in ten. It told them apart no better than one constant does. Hydrogenated silicon came out at a third of the measured value, and a bulk diamond-like carbon at under a tenth. Three carbon films read 0.8 to 1.5 at room temperature, and 0.4 to 0.9 at 100 K.", "numerical_tests": "In tests on ten networks' cells, more k-points moved the value at 300 K by 1% or less, and the Born charges' forces by up to 3%. Twice the atoms raised silicon's by 11%. VASP's force constants, with our own sum, agreed within about 1% in one cell.", "cautions": ["Some of these results are doubtful; see the notes after them."], "at_300_k_w_per_m_k": 1.2, "its_standard_error_over_the_cells": 0.04, "by_cell_at_300_k_w_per_m_k": {"1": 1.23, "2": 1.13, "3": 1.25}, "thermal_diffusivity_at_300_k_mm2_per_s": 0.626, "by_temperature_w_per_m_k": {"100 K": 0.505, "150 K": 0.788, "200 K": 0.984, "250 K": 1.12, "300 K": 1.2, "400 K": 1.31, "500 K": 1.37, "600 K": 1.4}, "notes_on_the_results": {"cautions": ["In cells 1 and 3, halving or doubling the Gaussian changes the value at 300 K by 12 to 14%.", "In every cell, halving or doubling the Gaussian changes the value at 100 K by 19 to 28%."]}}, "minimum_thermal_conductivity": {"method": "Cahill and Pohl's formula, for comparison, with the speeds of sound from Voigt's averages of VASP's r²SCAN+rVV10 elastic constants. For those a learned potential proposed how the ions follow a strain.", "known_error": "For 17 films, the value at 300 K was a median 0.75 of the measured one, and 0.55 to 1.5 for eight in ten. It told them apart no better than one constant does.", "longitudinal_and_transverse_speeds_km_per_s": [9.72, 6.33], "at_300_k_w_per_m_k": 1.5, "at_high_temperature_w_per_m_k": 2.2}, "thermodynamics": {"method": "Our harmonic sums over the same r²SCAN+rVV10 modes of our DFT code, at constant volume.", "known_error": "They weren't checked against measurements. They leave out anharmonicity, expansion, the glass transition and the configurational entropy.", "heat_capacity_j_per_g_k": {"100 K": 0.178, "150 K": 0.36, "200 K": 0.528, "250 K": 0.668, "300 K": 0.78, "400 K": 0.934, "500 K": 1.03, "600 K": 1.09}, "vibrational_entropy_at_300_k_j_per_k_and_mole_of_atoms": 11.4, "zero_point_energy_mev_per_atom": 95.8}, "vibrations": {"method": "Our sums over the same harmonic r²SCAN+rVV10 modes and Allen–Feldman diffusivities of our DFT code, with the cells pooled. A participation ratio is 1 where all atoms share a mode's energy equally.", "known_error": "They weren't checked against measurements. In four cells of various glasses, VASP's wavenumbers agreed within about 5 cm⁻¹ (root mean square). So small a cell describes the lowest band poorly, and overstates a localised mode's participation ratio.", "columns": ["per cent of the modes", "their mean diffusivity in mm²/s", "per cent of the conductivity at 300 K", "their mean participation ratio at Γ"], "by_wavenumber_per_cm": {"0 to 100": [0.6, 5.221, 8.2, null], "100 to 200": [6.1, 1.551, 23.2, 0.34], "200 to 300": [14.8, 0.793, 26.8, 0.43], "300 to 400": [16.9, 0.657, 22.8, 0.43], "400 to 500": [12.5, 0.49, 10.9, 0.42], "500 to 600": [12.5, 0.234, 4.4, 0.31], "600 to 700": [12.3, 0.129, 1.9, 0.21], "700 to 800": [11.5, 0.109, 1.2, 0.16], "800 to 900": [7.8, 0.074, 0.4, 0.12], "900 to 1000": [3.0, 0.033, 0.1, 0.05], "1000 to 1100": [1.0, 0.01, 0.0, 0.02], "1100 to 1200": [0.2, 0.019, 0.0, 0.02], "1200 to 1300": [0.2, 0.001, 0.0, 0.02], "1300 to 1400": [0.2, 0.0, 0.0, 0.02], "1400 to 1500": [0.1, 0.0, 0.0, 0.02], "2100 to 2200": [0.1, 0.0, 0.0, 0.02]}}, "notes_on_the_results": {"remarks": ["3 of the 6 melts ended with crystallites or stacked layers, and are left out."]}, "run_times": ["r²SCAN+rVV10 relaxation, perturbation theory and Allen–Feldman sums in our DFT code, 3 runs (100 atoms): 458 to 471 s each on 16 vCPUs (AMD EPYC)."]}